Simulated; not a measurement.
{"formula": "RbNiScCl6", "space_group": "P312", "property": "relaxed structure and formation energy", "method": {"name": "r²SCAN+U+rVV10 (U = 2.4 eV on Ni)", "program": "dft", "known_error": "On oxides and halides with a U in our tests, it missed measured formation enthalpies by 0.03 eV per atom and volumes by 2% on average. Its competing phases and elements may have used any of our builds. Put on one zero, their energies agreed within 0.13 meV per atom in nine of ten, but about one magnetic run in fifty ended in another state."}, "notes": ["A learned potential took the relaxation's first steps, and DFT finished it. No distortion of lower symmetry was looked for, except any that an order of spins or orbitals brings, so the crystal may be unstable against one.", "The hull is built from a list of measured and predicted phases of these elements, in the same method. Most of those were relaxed by a learned potential and then loosely by DFT, which in a few left the potential's cell as it was.", "The energies of the metals with a U, and of O₂, F₂ and Cl₂, each have a shift that is fitted to measured formation enthalpies.", "Our list of phases has no other structure of this formula, so none was compared.", "In our tests on five chlorides and bromides, the gap in r²SCAN with a U was up to 1.5 eV too narrow.", "r²SCAN+U+rVV10 can choose the wrong magnetic order, or give one to a crystal that really has none."], "caution": "Some of these results are doubtful; see the notes after them.", "structure": {"cell": {"a": 6.332, "c": 7.289}, "sites": [["Rb", "1a", 0, 0, 0], ["Ni", "1d", "1/3", "2/3", 0.5], ["Sc", "1f", "2/3", "1/3", 0.5], ["Cl", "6l", 0.0085, 0.371, 0.6921]], "relaxed_in": "r²SCAN+U+rVV10 (U = 2.4 eV on Ni)", "before_relaxation": {"source": "a calculated one from the Alexandria database", "space_group": "P312", "cell": {"a": 6.42, "c": 7.435}, "sites": [["Rb", "1a", 0, 0, 0], ["Ni", "1d", "1/3", "2/3", 0.5], ["Sc", "1f", "2/3", "1/3", 0.5], ["Cl", "6l", 0.0095, 0.3774, 0.689]]}}, "values": {"formation_energy_eV_per_atom": -1.927, "energy_above_hull_meV_per_atom": 35, "band_gap_eV": 3.54, "gap_is_direct": false, "least_direct_gap_eV": 3.84, "density_g_per_cm3": 2.64, "volume_Å3_per_atom": 28.13, "magnetic_order": "ferromagnetic", "kind_of_order_is_decided_in_this_method": false, "net_moment_μB_per_formula_unit": 2.0, "dimensions_of_bonding": 3, "is_polar": false, "nearest_neighbours_Å": {"Ni–Cl": 2.42, "Sc–Cl": 2.49, "Rb–Cl": 3.23}, "neighbours": {"Rb": "6 Cl at 3.23 Å [RbCl₆ octahedron, angles 77 to 104°]", "Ni": "6 Cl at 2.42 Å [NiCl₆ octahedron, angles 85 to 96°]", "Sc": "6 Cl at 2.49 Å [ScCl₆ octahedron, angles 82 to 96°]", "Cl": "1 Ni at 2.42 Å, 1 Sc at 2.49 Å (Ni–Cl–Sc 96°) and 1 Rb at 3.23 Å"}, "shortest_distances_of_other_pairs_Å": {"Ni–Sc": 3.66}, "lowest_mixture_of_other_formulas": [{"formula": "Rb3Sc2Cl9", "space_group": "R-3c", "share_of_atoms": 0.518, "formation_energy_eV_per_atom": -2.423, "structure_is_by_analogy": true}, {"formula": "NiCl2", "space_group": "R-3m", "share_of_atoms": 0.333, "formation_energy_eV_per_atom": -1.039, "structure_is_from": "the Materials Project"}, {"formula": "ScCl3", "space_group": "R-3", "share_of_atoms": 0.148, "formation_energy_eV_per_atom": -2.426, "structure_is_from": "the Materials Project"}], "energy_above_that_mixture_meV_per_atom": 35}, "notes_on_the_results": {"notes": ["The lowest orders that were compared lie within 1 meV per magnetic atom of each other, so in this method the crystal would order only below about 10 K, if at all, unless other pairs of spins couple more strongly.", "Through its 6 Cl, Ni shares edges with 3 Sc. Through its 6 Cl, Sc shares edges with 3 Ni. That count leaves out Rb.", "The formation energy is relative to bcc Rb, Ni's fitted energy, hcp Sc (ferromagnetic in r²SCAN+rVV10, unlike the real metal; the moments lower that metal by about 40 meV per Sc atom) and Cl₂'s fitted energy.", "The magnetic order is undecided, since the lowest states are too close to rank with confidence.", "Occupations of the d shells' natural orbitals, out of 1 for each spin, with U = 2.4 eV on Ni: Ni, majority 1.00 × 5 and minority 1.00 × 3, 0.17 × 2.", "The band gap runs from the top of the valence bands at a point near k = (0, 0, 0.17) in the majority spin to the bottom of the conduction bands at a point near k = (0.67, −0.33, 0.35) in the other. The least direct gap within one spin lies at a point near k = (0.64, −0.32, 0.04). Here k is in the reciprocal axes of the conventional cell."]}, "run_times": {"relaxation_and_ground_state": ["The learned potential PET-OMat, first guess at the structure, which DFT may not use (9 atoms): 7 s on 4 vCPUs (Intel Xeon).", "r²SCAN+U+rVV10 single point, 5 runs: from 10 s (9 atoms, 4×4×4 k-mesh, light settings) to 26 s (18 atoms, 32 k-points, spin-polarised, light settings) on 4 vCPUs (Intel Xeon), summing to 1.8 min.", "r²SCAN+U+rVV10 single point, 4 runs (spin-polarised): from 6 s (9 atoms, 192 k-points) to 16 s (18 atoms, 32 k-points, light settings) on 16 vCPUs, summing to 46 s.", "r²SCAN+U+rVV10 relaxation (9 atoms, 48 k-points, spin-polarised, 5 steps): 8 s on 16 vCPUs (Intel Xeon).", "r²SCAN+U+rVV10 single point with band energies, 2 runs (9 atoms, 192 k-points, spin-polarised): 14 s (bands at 55 k-points) and 15 s (bands at 56 k-points) on 16 vCPUs (Intel Xeon).", "Together these used 30 vCPU-minutes."]}}